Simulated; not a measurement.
{"series": "A molecule breaks one of a surface atom's bonds (the etchant: HF; the proton's relay: H₂O; the surface: amorphous SiO₂ with 1.4 free OH per nm²; the site: 2; the bond: to *O (a back bond); the atom's bonds to the solid: 3)", "what_changes": "the atom's end groups", "about": "These values are gathered from the members' own records, and the series may have further members that aren't given here. A pair of members is compared in the methods that have both. The methods disagree on it if two put it in opposite orders, each by more than any stated margin, and it's otherwise too close to tell if one is within that margin. Signs are counted likewise. A percentage is null where the mean size is within the margin. Agreement between methods doesn't show that they're right.", "quantities": [{"quantity": "the adsorption energy, in eV", "methods_and_checks": ["Plane-wave PAW DFT on slabs in VASP 6.6.1, with no zero-point terms. A learned potential proposed the structures, r²SCAN+rVV10 converged them, and any other method is a single point on those. Where 17 saddles from the same search were set against experiments, mostly for small molecules on silicon and metals, r²SCAN+rVV10's energy from the gas was off by 0.38 eV on average (70% of their mean size), and too low in 16. Against seven measured activation energies of eliminations from silanes, halodisilanes and germanes in the gas, r²SCAN+rVV10 with zero-point terms was off by 0.18 eV on average (8%), and missed our mark on the changes between like reactions (0.28 eV off, or about 100% of their mean size). On those molecules ωB97M-V (7%) and CCSD(T) (5%) met our marks. The highest step of one atom's removal didn't predict the measured activation energies of eight whole etches of Si and SiO₂, and missed our mark. Three of those, all by halogens or their atoms, had a stage for which no path to a stable product was found, and the other five were off by 0.8 eV on average (about 80%). These checks, and any counts of repeated searches, are from calculations in our DFT code, another code. The quickest 26 of 28 steps that were searched afresh in both codes had the same sort of outcome, though in one a search found only a part of the path. Their r²SCAN+rVV10 barriers and other energies differed by a mean 0.018 eV (under 2%), and by at most 0.05 eV but for two reaction energies (0.13 and 0.28 eV), whose searches probably found different products. The other 2 weren't compared. RPBE has no dispersion term, so can put a state that dispersion binds, as it does a large adsorbed molecule, far too high. The methods' agreement is therefore also counted without it. A value “on a cluster” is a hybrid's on the slab, corrected to the named method on a cluster that is cut from it, and so isn't independent of that hybrid's."], "members": [{"note": "Its own record lists a doubt.", "HSE06-D3(BJ)": -1.15, "rev-vdW-DF2": -1.18, "RPBE": -0.36, "ωB97M-V on a cluster": -1.11}, {"note": "Its own record lists a doubt.", "r²SCAN+rVV10": -1.2, "HSE06-D3(BJ)": -1.05, "rev-vdW-DF2": -1.07, "RPBE": -0.4, "ωB97M-V on a cluster": -0.99}]}, {"quantity": "the reaction energy, in eV", "methods_and_checks": ["Plane-wave PAW DFT on slabs in VASP 6.6.1, with no zero-point terms. A learned potential proposed the structures, r²SCAN+rVV10 converged them, and any other method is a single point on those. Where 17 saddles from the same search were set against experiments, mostly for small molecules on silicon and metals, r²SCAN+rVV10's energy from the gas was off by 0.38 eV on average (70% of their mean size), and too low in 16. Against seven measured activation energies of eliminations from silanes, halodisilanes and germanes in the gas, r²SCAN+rVV10 with zero-point terms was off by 0.18 eV on average (8%), and missed our mark on the changes between like reactions (0.28 eV off, or about 100% of their mean size). On those molecules ωB97M-V (7%) and CCSD(T) (5%) met our marks. The highest step of one atom's removal didn't predict the measured activation energies of eight whole etches of Si and SiO₂, and missed our mark. Three of those, all by halogens or their atoms, had a stage for which no path to a stable product was found, and the other five were off by 0.8 eV on average (about 80%). These checks, and any counts of repeated searches, are from calculations in our DFT code, another code. The quickest 26 of 28 steps that were searched afresh in both codes had the same sort of outcome, though in one a search found only a part of the path. Their r²SCAN+rVV10 barriers and other energies differed by a mean 0.018 eV (under 2%), and by at most 0.05 eV but for two reaction energies (0.13 and 0.28 eV), whose searches probably found different products. The other 2 weren't compared. RPBE has no dispersion term, so can put a state that dispersion binds, as it does a large adsorbed molecule, far too high. The methods' agreement is therefore also counted without it. A value “on a cluster” is a hybrid's on the slab, corrected to the named method on a cluster that is cut from it, and so isn't independent of that hybrid's."], "members": [{"note": "Its own record lists a doubt. It's to the lowest product found. The path's own is -2.25 eV in r²SCAN+rVV10.", "r²SCAN+rVV10": -2.32, "HSE06-D3(BJ)": -2.21, "rev-vdW-DF2": -1.98, "RPBE": -1.67}, {"note": "Its own record lists a doubt. It's to the lowest product found. The path's own is -2.12 eV in r²SCAN+rVV10.", "r²SCAN+rVV10": -2.17, "HSE06-D3(BJ)": -2.04, "rev-vdW-DF2": -1.83, "RPBE": -1.53}]}]}